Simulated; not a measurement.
{"what": "Decomposition of Al(dmap)I2 in the gas", "formula": "AlC5H12NOI2", "abbreviations": {"dmap": "1-dimethylamino-2-propoxide, C5H12NO"}, "about": "The first step by which one uncharged molecule falls into two, in the gas, which competes with atomic layer deposition. Routes of several steps, chains of radicals, reactions between molecules and those on surfaces weren't searched, and any of them can be far faster. The molecule is a precursor, a co-reactant or a possible by-product of a cycle that deposits a conductor, and may never have been made. Formulas show which atoms are joined, and no multiple bonds.", "method": {"program": "The DFT code, in Gaussian basis sets, with all electrons and scalar relativity (X2C), but for the values that are marked as in plane waves.", "search": "The learned potential OrbMol-v2 searched each species' shapes, conformers and spins. It also ranked the breaking of every bond outside a ring, and the usual eliminations, in which an atom or group moves through a ring of up to six to another that then leaves. It sought the saddles of up to six with low products. DFT followed the loss of each ligand from a metal, and what the potential found likeliest of the rest. Retro-ene steps, those that break two bonds of a ring, and most within one alkyl group weren't searched.", "structures": "The lowest few forms of each low spin, and the saddles, were relaxed in PBE0-D3(BJ), which also gave the harmonic vibrations. That used x2c-TZVPPall on C and H, and the energies' basis on other atoms.", "energies": "Single points on those structures, each with a search for lower electronic states, in x2c-TZVPPall (quadruple zeta from K on) with added diffuse functions, and with no counterpoise correction. Open shells are unrestricted, and so is a singlet where that lowers it. Each species has the spin that is lowest in ωB97M-V, which is the main method, and a saddle has the molecule's. ωB97M(2) is a double hybrid, which can fail badly for a partly filled d shell.", "CCSD(T)": "On restricted Hartree–Fock orbitals, in x2c-TZVPPall, plus MP2's change on going to x2c-QZVPPall with added diffuse functions. Hf to Hg instead have cc-pwCVTZ-PP and cc-pwCVQZ-PP, with core potentials. The valence is correlated, with any shells just under it. It isn't extrapolated to a complete basis.", "plane_waves": "Four functionals that are used on metals' surfaces are shown for comparison, and enter no rate. They are PAW single points on the same structures and spins, with 10 Å or more between periodic images, and cutoffs centred on 510 or 570 eV. RPBE has no dispersion, and optB88-vdW is close kin to rev-vdW-DF2, so their agreement shows little.", "thermal_terms": "An ideal gas of rigid rotors with unscaled harmonic vibrations, in one conformer. The entropy of modes under about 100 cm⁻¹ is damped by Grimme's formula. All the methods share these terms, and the spin–orbit shift.", "charges_and_bond_orders": "Intrinsic charges come from the DFT code's own form of intrinsic atomic orbitals, and bond orders are Wiberg–Mayer indices in similar orbitals.", "rates": "A channel with a saddle has transition-state theory's rate, with no tunnelling. One without is a rough ceiling, as no path was calculated: the equilibrium constant, times the rate at which its products would rejoin at every collision of hard spheres 5 Å across. That ceiling and kT/h cap every channel. A barrier to rejoining, a change of spin or the need to line up can make the real rate lower by powers of ten. Each is then slowed to 100 Pa of N2 by Lindemann and Hinshelwood's formula, with strong collisions and harmonic states. They're forward rates alone, and an error of 10 kJ/mol changes one 8-fold at 300 °C. The shared entropies' error can be tenfold too, and isn't in the spread."}, "check_against_measurements": "On 36 measured main-group bond enthalpies (nearly all to H, halogens or alkyls, and none of them to Ga or In), ωB97M-V is off by a mean of 10 kJ/mol (3.1%), and passes the marks that were set beforehand. A check on 9 measured activation energies (of β-hydride elimination from alkyls of B, Al and Ga, and of the decay of SiH4, Si2H6 and GeH4) missed its marks, as only 5 gave a saddle in PBE0. With ωB97M-V added for such saddles, 9 of the same cases give one, and ωB97M-V is off by a mean of 10 kJ/mol (6.3%), and most on Si2H6, whose saddle lies under its products. Its changes between like molecules are 83% off, and too few are clear for a verdict. Those had too few cases like this molecule's fastest channel to check it. Against 5 measured rates of silanes' and aluminium alkyls' eliminations at high pressure, the rates were off by a mean factor of 18.1 in ωB97M-V, 19.8 in PBE0-D3(BJ) and 86.0 in r²SCAN-D4. As free-energy barriers, in ωB97M-V, 8 differences between them of over 0.2 eV (0.68 on average) were 29% off, and 100% had the right sign. So ωB97M-V missed our pass mark (tenfold, with differences under 50% off and 85% right in sign). No transition metal's rate was checked, nor the slowing at low pressure.", "searched": {"starts_of_the_molecule": 28, "channels_ranked_by_the_learned_potential": 17, "saddles_sought": 5, "saddles_that_it_found": 5}, "channels": [{"reaction": "Al(dmap)I2 → Al(CH3NCH2CH(CH3)O)I2 + CH3", "how": "a covalent bond breaks", "products_less_the_molecule": {"enthalpy_at_298_K_kJ_per_mol": {"ωB97M-V": 330.3, "PBE0-D3(BJ)": 310.8, "r²SCAN-D4": 277.5, "ωB97M(2)": 337.3, "CCSD(T)": 332.3}, "agreement": "They agree on its sign, and span 60 kJ/mol, or 18% of ωB97M-V's.", "the_same_in_plane_waves": {"rev-vdW-DF2": 299.0, "r²SCAN+rVV10": 281.1, "optB88-vdW": 292.3, "RPBE": 243.1}, "spin–orbit_shift_within_those_kJ_per_mol (self-consistent two-component PBE0's)": -0.4, "PBE0-D3(BJ)_entropy_at_298_K_and_1_bar_J_per_mol_K": 192}, "ceiling_on_the_forward_rate_at_300_°C": {"log10_per_s_in_100_Pa_of_N2": {"ωB97M-V": -10.2, "PBE0-D3(BJ)": -8.4, "r²SCAN-D4": -5.4, "ωB97M(2)": -10.8, "CCSD(T)": -10.4}, "in_ωB97M-V": {"at_high_pressure": {"log10_per_s": -10.2, "Arrhenius_energy_kJ_per_mol": 328, "log10_of_the_prefactor_per_s": 19.7}, "log10_of_the_share_of_10_Pa_of_this_reactant_that_this_step_alone_would_split_at_equilibrium": -8.1}}}, {"reaction": "Al(dmap)I2 → Al(CH3N(CH2)CH3)I2 + CH3CHO", "how": "C moves from C to Al through a ring of 4 atoms, and the bond between that Al and O breaks", "products_less_the_molecule": {"enthalpy_at_298_K_kJ_per_mol": {"ωB97M-V": 267.8, "PBE0-D3(BJ)": 269.0, "r²SCAN-D4": 264.1, "ωB97M(2)": 269.3, "CCSD(T)": 272.1}, "agreement": "They agree on its sign, and span 8 kJ/mol, or 3% of ωB97M-V's.", "the_same_in_plane_waves": {"rev-vdW-DF2": 249.2, "r²SCAN+rVV10": 269.9, "optB88-vdW": 250.5, "RPBE": 186.1}, "spin–orbit_shift_within_those_kJ_per_mol (self-consistent two-component PBE0's)": -0.2, "PBE0-D3(BJ)_entropy_at_298_K_and_1_bar_J_per_mol_K": 205}, "saddle": {"notes": "It's the lowest of 16 tries with the learned potential, refined in PBE0-D3(BJ). Only the potential's own saddle, which lies close by, was followed downhill to both sides. In ωB97M-V's enthalpy it lies below the separate products.", "over_the_molecule": {"enthalpy_at_298_K_kJ_per_mol": {"ωB97M-V": 260.8, "PBE0-D3(BJ)": 258.0, "r²SCAN-D4": 245.3, "ωB97M(2)": 266.6, "CCSD(T)": 270.0}, "agreement": "They agree on its sign, and span 25 kJ/mol, or 9% of ωB97M-V's.", "the_same_in_plane_waves": {"rev-vdW-DF2": 238.8, "r²SCAN+rVV10": 247.9, "optB88-vdW": 238.0, "RPBE": 219.5}, "PBE0-D3(BJ)_entropy_at_298_K_and_1_bar_J_per_mol_K": 20}, "in_PBE0-D3(BJ)": {"imaginary_wavenumber_cm⁻¹": 167, "breaking": [{"bond": "C–C", "length_Å": 2.526, "PBE0_order": 0.16}, {"bond": "Al–O", "length_Å": 1.955, "PBE0_order": 0.31}], "forming": [{"bond": "Al–C", "length_Å": 2.029, "PBE0_order": 0.48}], "atoms_Å": "Al 0.000 0.000 0.000; C 2.695 1.074 -2.140; H 2.503 2.134 -2.305; H 3.784 0.943 -2.110; H 2.289 0.465 -2.945; C 2.171 0.641 -0.827; H 2.351 1.308 0.027; O 1.778 -0.528 -0.619; C -0.062 1.820 -0.893; H 0.368 2.753 -0.529; H -0.203 1.876 -1.973; N -1.368 1.528 -0.212; C -1.660 2.458 0.869; H -2.532 2.110 1.422; H -1.858 3.458 0.464; H -0.819 2.505 1.557; C -2.490 1.448 -1.138; H -2.694 2.434 -1.573; H -2.267 0.740 -1.933; H -3.373 1.093 -0.607; I 0.450 -0.005 2.485; I -1.197 -1.934 -1.069"}}, "forward_rate_at_300_°C": {"log10_per_s_in_100_Pa_of_N2": {"ωB97M-V": -9.7, "PBE0-D3(BJ)": -9.5, "r²SCAN-D4": -8.3, "ωB97M(2)": -10.2, "CCSD(T)": -10.5}, "in_ωB97M-V": {"at_high_pressure": {"log10_per_s": -9.7, "Arrhenius_energy_kJ_per_mol": 265, "log10_of_the_prefactor_per_s": 14.5}, "log10_of_the_share_of_10_Pa_of_this_reactant_that_this_step_alone_would_split_at_equilibrium": -4.8}}}, {"reaction": "Al(dmap)I2 → Al(CH3N(CH2)CH2CH(CH3)O)I + HI", "how": "H moves from C to I, in a form in which a ligand has partly or wholly let go of the metal", "products_less_the_molecule": {"enthalpy_at_298_K_kJ_per_mol": {"ωB97M-V": 276.6, "PBE0-D3(BJ)": 281.1, "r²SCAN-D4": 274.2, "ωB97M(2)": 282.1, "CCSD(T)": 280.4}, "agreement": "They agree on its sign, and span 8 kJ/mol, or 3% of ωB97M-V's.", "the_same_in_plane_waves": {"rev-vdW-DF2": 256.1, "r²SCAN+rVV10": 277.5, "optB88-vdW": 260.9, "RPBE": 224.8}, "spin–orbit_shift_within_those_kJ_per_mol (self-consistent two-component PBE0's)": -0.6, "PBE0-D3(BJ)_entropy_at_298_K_and_1_bar_J_per_mol_K": 150}, "saddle": {"notes": "It's the lowest of 16 tries with the learned potential, refined in PBE0-D3(BJ). It was followed downhill to both sides in PBE0-D3(BJ). At the saddle these bonds of the molecule are already open: Al–I (3.40 Å). So it may join an isomer of the molecule to a complex of the products. The opening's own barrier wasn't calculated, which makes the rate a ceiling for this route, and another molecule's saddle may be of another kind. In ωB97M-V's enthalpy it lies below the separate products.", "over_the_molecule": {"enthalpy_at_298_K_kJ_per_mol": {"ωB97M-V": 275.1, "PBE0-D3(BJ)": 263.3, "r²SCAN-D4": 255.7, "ωB97M(2)": 280.5, "CCSD(T)": 277.0}, "agreement": "They agree on its sign, and span 25 kJ/mol, or 9% of ωB97M-V's.", "the_same_in_plane_waves": {"rev-vdW-DF2": 241.2, "r²SCAN+rVV10": 257.0, "optB88-vdW": 245.6, "RPBE": 231.1}, "spin–orbit_shift_within_those_kJ_per_mol (self-consistent two-component PBE0's)": -0.4, "PBE0-D3(BJ)_entropy_at_298_K_and_1_bar_J_per_mol_K": -4}, "in_PBE0-D3(BJ)": {"imaginary_wavenumber_cm⁻¹": 67, "breaking": [{"bond": "C–H", "length_Å": 1.912, "PBE0_order": 0.12}, {"bond": "Al–I", "length_Å": 3.395, "PBE0_order": 0.11}], "forming": [{"bond": "I–H", "length_Å": 1.706, "PBE0_order": 0.74}], "atoms_Å": "Al 0.000 0.000 0.000; C 2.938 1.592 -2.019; H 3.102 2.627 -2.327; H 3.843 1.227 -1.535; H 2.754 0.984 -2.907; C 1.770 1.485 -1.065; H 1.997 2.084 -0.170; O 1.568 0.143 -0.686; C 0.487 2.043 -1.708; H 0.492 3.140 -1.692; H 0.430 1.709 -2.747; N -0.702 1.521 -1.028; C -0.714 1.807 0.447; H -1.741 1.806 0.806; H -0.219 2.744 0.699; H 0.254 0.998 1.883; C -1.945 1.794 -1.728; H -2.161 2.868 -1.743; H -1.874 1.427 -2.752; H -2.763 1.274 -1.231; I 1.160 0.344 3.172; I -1.347 -2.036 0.254"}}, "ceiling_on_the_forward_rate_at_300_°C": {"log10_per_s_in_100_Pa_of_N2": {"ωB97M-V": -12.3, "PBE0-D3(BJ)": -11.2, "r²SCAN-D4": -10.5, "ωB97M(2)": -12.7, "CCSD(T)": -12.4}, "in_ωB97M-V": {"at_high_pressure": {"log10_per_s": -12.3, "Arrhenius_energy_kJ_per_mol": 279, "log10_of_the_prefactor_per_s": 13.2}, "log10_of_the_share_of_10_Pa_of_this_reactant_that_this_step_alone_would_split_at_equilibrium": -6.6}}}, {"reaction": "Al(dmap)I2 → Al(CH3)I2 + CH3N(CH3)CH2CHO", "how": "C moves from C to Al through a ring of 4 atoms, and the bond between that Al and O breaks", "products_less_the_molecule": {"enthalpy_at_298_K_kJ_per_mol": {"ωB97M-V": 297.1, "PBE0-D3(BJ)": 297.3, "r²SCAN-D4": 292.9, "ωB97M(2)": 299.5, "CCSD(T)": 305.0}, "agreement": "They agree on its sign, and span 12 kJ/mol, or 4% of ωB97M-V's.", "the_same_in_plane_waves": {"rev-vdW-DF2": 272.9, "r²SCAN+rVV10": 300.4, "optB88-vdW": 276.5, "RPBE": 195.6}, "spin–orbit_shift_within_those_kJ_per_mol (self-consistent two-component PBE0's)": -0.5, "PBE0-D3(BJ)_entropy_at_298_K_and_1_bar_J_per_mol_K": 235}, "saddle": {"notes": "It's the lowest of 16 tries with the learned potential, refined in PBE0-D3(BJ). Only the potential's own saddle, which lies close by, was followed downhill to both sides. In ωB97M-V's enthalpy it lies below the separate products.", "over_the_molecule": {"enthalpy_at_298_K_kJ_per_mol": {"ωB97M-V": 282.2, "PBE0-D3(BJ)": 276.1, "r²SCAN-D4": 265.8, "ωB97M(2)": 289.5, "CCSD(T)": 291.4}, "agreement": "They agree on its sign, and span 26 kJ/mol, or 9% of ωB97M-V's.", "the_same_in_plane_waves": {"rev-vdW-DF2": 255.7, "r²SCAN+rVV10": 265.7, "optB88-vdW": 257.3, "RPBE": 254.2}, "spin–orbit_shift_within_those_kJ_per_mol (self-consistent two-component PBE0's)": -0.6, "PBE0-D3(BJ)_entropy_at_298_K_and_1_bar_J_per_mol_K": 0}, "in_PBE0-D3(BJ)": {"imaginary_wavenumber_cm⁻¹": 321, "breaking": [{"bond": "C–C", "length_Å": 2.266, "PBE0_order": 0.3}, {"bond": "Al–O", "length_Å": 1.908, "PBE0_order": 0.37}], "forming": [{"bond": "Al–C", "length_Å": 2.088, "PBE0_order": 0.48}], "atoms_Å": "Al 0.000 0.000 0.000; C 0.937 0.226 -1.852; H 0.678 0.881 -2.681; H 2.010 0.050 -1.820; H 0.493 -0.755 -2.098; C 1.018 1.991 -0.433; H 1.996 2.300 -0.810; O 0.918 1.502 0.734; C -0.230 2.611 -0.987; H -0.339 3.604 -0.533; H -0.185 2.738 -2.066; N -1.320 1.720 -0.587; C -2.056 2.237 0.573; H -2.776 1.485 0.891; H -2.583 3.162 0.317; H -1.362 2.430 1.390; C -2.248 1.477 -1.693; H -2.727 2.410 -2.010; H -1.713 1.040 -2.535; H -3.007 0.771 -1.365; I 1.759 -1.592 0.988; I -2.089 -1.438 0.361"}}, "forward_rate_at_300_°C": {"log10_per_s_in_100_Pa_of_N2": {"ωB97M-V": -12.5, "PBE0-D3(BJ)": -12.0, "r²SCAN-D4": -11.0, "ωB97M(2)": -13.2, "CCSD(T)": -13.4}, "in_ωB97M-V": {"at_high_pressure": {"log10_per_s": -12.5, "Arrhenius_energy_kJ_per_mol": 289, "log10_of_the_prefactor_per_s": 13.8}, "log10_of_the_share_of_10_Pa_of_this_reactant_that_this_step_alone_would_split_at_equilibrium": -5.4}}}, {"reaction": "Al(dmap)I2 → Al(dmap)I + I", "how": "a ligand leaves the metal", "products_less_the_molecule": {"enthalpy_at_298_K_kJ_per_mol": {"ωB97M-V": 367.6, "PBE0-D3(BJ)": 358.2, "r²SCAN-D4": 351.9, "ωB97M(2)": 370.0, "CCSD(T)": 368.5}, "agreement": "They agree on its sign, and span 18 kJ/mol, or 5% of ωB97M-V's.", "the_same_in_plane_waves": {"rev-vdW-DF2": 341.1, "r²SCAN+rVV10": 353.1, "optB88-vdW": 341.4, "RPBE": 311.5}, "spin–orbit_shift_within_those_kJ_per_mol (self-consistent two-component PBE0's)": -32.3, "PBE0-D3(BJ)_entropy_at_298_K_and_1_bar_J_per_mol_K": 141}, "ceiling_on_the_forward_rate_at_300_°C": {"log10_per_s_in_100_Pa_of_N2": {"ωB97M-V": -16.4, "PBE0-D3(BJ)": -15.5, "r²SCAN-D4": -15.0, "ωB97M(2)": -16.6, "CCSD(T)": -16.5}, "in_ωB97M-V": {"at_high_pressure": {"log10_per_s": -16.4, "Arrhenius_energy_kJ_per_mol": 368, "log10_of_the_prefactor_per_s": 17.1}, "log10_of_the_share_of_10_Pa_of_this_reactant_that_this_step_alone_would_split_at_equilibrium": -11.0}}}, {"reaction": "Al(dmap)I2 → AlI2 + dmap", "how": "a ligand leaves the metal", "products_less_the_molecule": {"enthalpy_at_298_K_kJ_per_mol": {"ωB97M-V": 586.8, "PBE0-D3(BJ)": 545.7, "r²SCAN-D4": 526.4, "ωB97M(2)": 590.2, "CCSD(T)": 600.3}, "agreement": "They agree on its sign, and span 74 kJ/mol, or 13% of ωB97M-V's.", "the_same_in_plane_waves": {"rev-vdW-DF2": 497.6, "r²SCAN+rVV10": 532.6, "optB88-vdW": 503.0, "RPBE": 433.3}, "spin–orbit_shift_within_those_kJ_per_mol (self-consistent two-component PBE0's)": -1.8, "PBE0-D3(BJ)_entropy_at_298_K_and_1_bar_J_per_mol_K": 221}, "ceiling_on_the_forward_rate_at_300_°C": {"log10_per_s_in_100_Pa_of_N2": {"ωB97M-V": -32.2, "PBE0-D3(BJ)": -28.4, "r²SCAN-D4": -26.7, "ωB97M(2)": -32.5, "CCSD(T)": -33.4}, "in_ωB97M-V": {"at_high_pressure": {"log10_per_s": -32.2, "Arrhenius_energy_kJ_per_mol": 586, "log10_of_the_prefactor_per_s": 21.2}, "log10_of_the_share_of_10_Pa_of_this_reactant_that_this_step_alone_would_split_at_equilibrium": -18.9}}}], "these_channels_together": {"conditions": "10 Pa of the vapour in 100 Pa of N2. In ωB97M-V at 300 °C the fastest is Al(dmap)I2 → Al(CH3N(CH2)CH3)I2 + CH3CHO, which has the rate of its saddle. It's for single molecules, with no oligomer counted.", "fastest_of_them_at_300_°C": {"ωB97M-V": "Al(dmap)I2 → Al(CH3N(CH2)CH3)I2 + CH3CHO", "PBE0-D3(BJ)": "Al(dmap)I2 → Al(CH3NCH2CH(CH3)O)I2 + CH3", "r²SCAN-D4": "Al(dmap)I2 → Al(CH3NCH2CH(CH3)O)I2 + CH3", "ωB97M(2)": "Al(dmap)I2 → Al(CH3N(CH2)CH3)I2 + CH3CHO", "CCSD(T)": "Al(dmap)I2 → Al(CH3NCH2CH(CH3)O)I2 + CH3"}, "log10_of_the_forward_rate_per_s": {"100 °C": {"ωB97M-V": -22.6, "PBE0-D3(BJ)": -22.2, "r²SCAN-D4": -18.8, "ωB97M(2)": -23.4, "CCSD(T)": -23.9}, "200 °C": {"ωB97M-V": -14.8, "PBE0-D3(BJ)": -14.1, "r²SCAN-D4": -10.7, "ωB97M(2)": -15.4, "CCSD(T)": -15.8}, "300 °C": {"ωB97M-V": -9.6, "PBE0-D3(BJ)": -8.4, "r²SCAN-D4": -5.4, "ωB97M(2)": -10.1, "CCSD(T)": -10.1}, "400 °C": {"ωB97M-V": -5.6, "PBE0-D3(BJ)": -4.2, "r²SCAN-D4": -1.7, "ωB97M(2)": -6.1, "CCSD(T)": -5.9}}, "spread_across_methods_in_powers_of_ten": {"100 °C": 5.1, "200 °C": 5.1, "300 °C": 4.8, "400 °C": 4.4}, "°C_at_which_the_forward_rate_reaches_0.01_per_s": {"ωB97M-V": 515, "PBE0-D3(BJ)": 470, "r²SCAN-D4": 390, "ωB97M(2)": 530, "CCSD(T)": 520}, "°C_at_which_Al(dmap)I2 → Al(CH3N(CH2)CH3)I2 + CH3CHO_alone_would_split_1%_of_10_Pa_of_its_reactant_at_equilibrium": {"ωB97M-V": 470, "PBE0-D3(BJ)": 475, "r²SCAN-D4": 460, "ωB97M(2)": 475, "CCSD(T)": 485}}, "species": [{"species": "Al(dmap)I2", "spin_in_ωB97M-V": "singlet", "in_PBE0-D3(BJ)": {"ligands": [{"ligand": "dmap", "count": 1, "distances_Å": {"Al–N": [2.024], "Al–O": [1.725]}, "summed_bond_order": 1.06, "intrinsic_charge_e": -0.25}, {"ligand": "I", "count": 1, "distances_Å": {"Al–I": [2.497]}, "summed_bond_order": 0.98, "intrinsic_charge_e": -0.26}, {"ligand": "I", "count": 1, "distances_Å": {"Al–I": [2.514]}, "summed_bond_order": 0.94, "intrinsic_charge_e": -0.28}], "centre's_charge_e": {"intrinsic": 0.8, "Bader": 2.36}, "dipole_moment_D": 6.68, "highest_filled_level_eV": -6.99, "orbital_gap_eV": 6.44, "zero_point_energy_kJ_per_mol": 463.8, "entropy_at_298_K_J_per_mol_K": 490, "atoms_Å": "Al 0.000 0.000 0.000; C 2.683 1.668 -2.130; H 2.757 2.599 -2.699; H 3.666 1.434 -1.722; H 2.391 0.862 -2.805; C 1.680 1.791 -1.004; H 2.009 2.599 -0.334; O 1.594 0.602 -0.271; C 0.293 2.140 -1.556; H 0.210 3.193 -1.843; H 0.090 1.520 -2.433; N -0.739 1.804 -0.546; C -0.679 2.743 0.586; H -1.440 2.474 1.316; H -0.851 3.763 0.230; H 0.294 2.684 1.070; C -2.084 1.828 -1.132; H -2.331 2.839 -1.470; H -2.127 1.137 -1.972; H -2.807 1.512 -0.381; I -0.716 -0.505 2.339; I -0.837 -1.664 -1.688"}}, {"species": "Al(dmap)I", "spin_in_ωB97M-V": "doublet", "in_PBE0-D3(BJ)": {"ligands": [{"ligand": "dmap", "count": 1, "distances_Å": {"Al–N": [2.075], "Al–O": [1.74]}, "summed_bond_order": 1.1, "intrinsic_charge_e": -0.28}, {"ligand": "I", "count": 1, "distances_Å": {"Al–I": [2.566]}, "summed_bond_order": 0.96, "intrinsic_charge_e": -0.31}], "centre's_charge_e": {"intrinsic": 0.59, "Bader": 1.64}, "atoms_Å": "Al 0.000 0.000 0.000; C 1.141 -2.630 2.578; H 0.170 -2.376 3.006; H 1.067 -3.617 2.124; H 1.883 -2.672 3.380; C 1.526 -1.610 1.526; H 2.499 -1.904 1.104; O 0.578 -1.563 0.501; C 1.656 -0.219 2.151; H 2.589 -0.104 2.715; H 0.815 -0.051 2.828; N 1.565 0.811 1.096; C 2.762 0.801 0.245; H 2.657 1.558 -0.532; H 3.654 1.016 0.841; H 2.873 -0.172 -0.231; C 1.375 2.144 1.671; H 0.482 2.146 2.293; H 1.240 2.868 0.869; H 2.246 2.429 2.270; I -2.092 0.819 1.240"}}, {"species": "I", "spin_in_ωB97M-V": "doublet"}, {"species": "AlI2", "spin_in_ωB97M-V": "doublet", "in_PBE0-D3(BJ)": {"ligands": [{"ligand": "I", "count": 2, "distances_Å": {"Al–I": [2.493]}, "summed_bond_order": 1.17, "intrinsic_charge_e": -0.17}], "centre's_charge_e": {"intrinsic": 0.34, "Bader": 1.42}, "atoms_Å": "Al 0.000 0.000 0.000; I 1.438 1.149 1.682; I 0.292 -2.440 -0.414"}}, {"species": "dmap", "spin_in_ωB97M-V": "doublet", "in_PBE0-D3(BJ)": {"bond_lengths_Å": {"C–H": [1.09, 1.1, 1.11], "C–C": [1.53, 1.64], "C–O": [1.32], "C–N": [1.4, 1.44]}, "atoms_Å": "C 0.000 0.000 0.000; H -0.918 -0.190 -0.556; H -0.071 -0.515 0.960; H 0.838 -0.411 -0.568; C 0.158 1.503 0.215; H 0.335 2.015 -0.752; O -0.798 2.058 0.932; C 1.579 1.681 1.003; H 1.490 1.083 1.910; H 2.307 1.230 0.324; N 1.940 2.998 1.321; C 1.183 3.570 2.401; H 1.536 4.580 2.611; H 0.110 3.595 2.144; H 1.299 2.962 3.299; C 2.140 3.880 0.199; H 1.192 4.170 -0.277; H 2.645 4.788 0.532; H 2.767 3.392 -0.548"}}, {"species": "Al(CH3NCH2CH(CH3)O)I2", "spin_in_ωB97M-V": "doublet", "in_PBE0-D3(BJ)": {"ligands": [{"ligand": "CH3NCH2CH(CH3)O", "count": 1, "distances_Å": {"Al–N": [1.947], "Al–O": [1.733]}, "summed_bond_order": 1.1, "intrinsic_charge_e": -0.29}, {"ligand": "I", "count": 1, "distances_Å": {"Al–I": [2.485]}, "summed_bond_order": 1.0, "intrinsic_charge_e": -0.24}, {"ligand": "I", "count": 1, "distances_Å": {"Al–I": [2.512]}, "summed_bond_order": 0.92, "intrinsic_charge_e": -0.27}], "centre's_charge_e": {"intrinsic": 0.81, "Bader": 2.37}, "atoms_Å": "Al 0.000 0.000 0.000; C 0.589 -1.409 -2.691; H 0.463 -2.311 -2.096; H 1.561 -1.428 -3.197; H -0.180 -1.382 -3.472; N 0.481 -0.252 -1.869; C 0.713 1.031 -2.453; H 1.803 1.197 -2.443; H 0.382 1.070 -3.496; C 0.060 2.099 -1.549; H -1.011 2.124 -1.802; C 0.656 3.466 -1.788; H 1.717 3.464 -1.529; H 0.153 4.200 -1.159; H 0.545 3.770 -2.831; O 0.228 1.704 -0.220; I 1.568 -1.242 1.474; I -2.379 -0.805 -0.047"}}, {"species": "CH3", "spin_in_ωB97M-V": "doublet", "in_PBE0-D3(BJ)": {"bond_lengths_Å": {"C–H": [1.08]}, "atoms_Å": "C 0.000 0.000 0.000; H 0.208 0.568 0.894; H -0.318 -1.029 0.076; H 0.110 0.460 -0.970"}}, {"species": "Al(CH3N(CH2)CH3)I2", "spin_in_ωB97M-V": "singlet", "in_PBE0-D3(BJ)": {"ligands": [{"ligand": "CH3N(CH2)CH3", "count": 1, "distances_Å": {"Al–C": [1.925], "Al–N": [1.984]}, "summed_bond_order": 1.12, "intrinsic_charge_e": -0.2}, {"ligand": "I", "count": 2, "distances_Å": {"Al–I": [2.488]}, "summed_bond_order": 1.02, "intrinsic_charge_e": -0.23}], "centre's_charge_e": {"intrinsic": 0.67, "Bader": 2.26}, "atoms_Å": "Al 0.000 0.000 0.000; C -0.184 1.035 1.613; H -0.999 0.882 2.315; H 0.658 1.527 2.092; N -0.657 1.829 0.400; C -2.078 2.145 0.434; H -2.655 1.236 0.598; H -2.379 2.575 -0.522; H -2.291 2.858 1.238; C 0.152 3.010 0.131; H -0.140 3.443 -0.825; H 0.018 3.753 0.925; H 1.204 2.732 0.076; I 2.138 -0.028 -1.272; I -1.797 -1.555 -0.737"}}, {"species": "CH3CHO", "spin_in_ωB97M-V": "singlet", "in_PBE0-D3(BJ)": {"bond_lengths_Å": {"C–H": [1.09, 1.11], "C–C": [1.49], "C–O": [1.2]}, "atoms_Å": "C 0.000 0.000 0.000; H 0.136 1.085 -0.033; H -0.879 -0.221 -0.612; H -0.163 -0.328 1.025; C 1.198 -0.668 -0.592; H 1.428 -0.382 -1.640; O 1.891 -1.462 -0.018"}}, {"species": "Al(CH3N(CH2)CH2CH(CH3)O)I", "spin_in_ωB97M-V": "singlet", "in_PBE0-D3(BJ)": {"ligands": [{"ligand": "CH3N(CH2)CH2CH(CH3)O", "count": 1, "distances_Å": {"Al–C": [1.934], "Al–N": [1.979], "Al–O": [1.724]}, "summed_bond_order": 1.74, "intrinsic_charge_e": -0.78}, {"ligand": "I", "count": 1, "distances_Å": {"Al–I": [2.468]}, "summed_bond_order": 1.08, "intrinsic_charge_e": -0.22}], "centre's_charge_e": {"intrinsic": 0.99, "Bader": 2.36}, "atoms_Å": "Al 0.000 0.000 0.000; C -0.148 1.902 0.314; H 0.576 2.689 0.102; H -1.150 2.318 0.389; N 0.163 1.155 1.598; C -0.655 1.504 2.742; H -0.452 0.815 3.564; H -1.708 1.421 2.476; H -0.454 2.529 3.076; C 1.593 1.089 1.906; H 1.701 0.438 2.778; H 1.981 2.084 2.166; C 2.393 0.499 0.728; H 2.595 1.312 0.016; C 3.715 -0.055 1.208; H 4.291 -0.426 0.361; H 3.545 -0.884 1.897; H 4.303 0.713 1.718; O 1.646 -0.507 0.084; I -1.854 -1.572 -0.428"}}, {"species": "HI", "spin_in_ωB97M-V": "singlet", "in_PBE0-D3(BJ)": {"bond_lengths_Å": {"I–H": [1.61]}, "atoms_Å": "I 0.000 0.000 0.000; H -0.217 1.448 -0.671"}}, {"species": "Al(CH3)I2", "spin_in_ωB97M-V": "singlet", "in_PBE0-D3(BJ)": {"ligands": [{"ligand": "CH3", "count": 1, "distances_Å": {"Al–C": [1.934]}, "summed_bond_order": 0.84, "intrinsic_charge_e": -0.33}, {"ligand": "I", "count": 2, "distances_Å": {"Al–I": [2.47]}, "summed_bond_order": 1.1, "intrinsic_charge_e": -0.19}], "centre's_charge_e": {"intrinsic": 0.72, "Bader": 2.2}, "atoms_Å": "Al 0.000 0.000 0.000; C -0.327 1.906 0.013; H -0.190 2.299 1.025; H -1.357 2.118 -0.280; H 0.351 2.436 -0.657; I 1.997 -0.976 -1.076; I -1.571 -1.561 1.092"}}, {"species": "CH3N(CH3)CH2CHO", "spin_in_ωB97M-V": "singlet", "in_PBE0-D3(BJ)": {"bond_lengths_Å": {"C–H": [1.09, 1.1, 1.11], "C–N": [1.44, 1.45], "C–C": [1.51], "C–O": [1.2]}, "atoms_Å": "C 0.000 0.000 0.000; H -0.570 0.509 -0.779; H 0.089 0.676 0.852; H -0.573 -0.885 0.326; N 1.316 -0.335 -0.492; C 2.127 -0.944 0.539; H 3.131 -1.146 0.161; H 1.703 -1.896 0.901; H 2.218 -0.264 1.387; C 1.262 -1.161 -1.670; H 0.941 -2.199 -1.480; H 0.542 -0.728 -2.375; C 2.583 -1.182 -2.395; H 3.188 -0.260 -2.260; O 2.961 -2.086 -3.087"}}], "relaxed_again_in_plane_waves": {"method": "From the same search, relaxed in rev-vdW-DF2 with the spin held, and with vibrations by finite differences. Its entropy is harmonic, at 1 bar, with softer modes raised to 50 cm⁻¹.", "species": [{"species": "Al(dmap)I2", "in_rev-vdW-DF2": {"spin": "singlet", "entropy_at_298_K_J_per_mol_K": 502, "wavenumbers_cm⁻¹_(imaginary_as_negative)": "38 62 71 108 136 146 178 192 228 244 251 288 312 344 383 405 427 480 494 545 718 816 845 910 930 972 1006 1068 1082 1085 1113 1165 1172 1228 1257 1297 1322 1345 1357 1394 1415 1430 1432 1436 1446 1449 1455 1458 2853 2926 2936 2939 2942 2986 3011 3018 3032 3034 3052 3063"}}]}, "run_times": ["search over shapes, conformers and spins, with the learned potential OrbMol-v2, 12 runs (2 to 22 atoms): 10 to 152 s each on 4 vCPUs (AMD EPYC, Intel Xeon).", "rev-vdW-DF2 relaxations and vibrations in plane waves, in the DFT code (22 atoms): 1,198 s on 16 vCPUs (AMD EPYC).", "single points in four functionals in plane waves, in the DFT code, 5 runs (22 atoms): 79 to 169 s each on 16 vCPUs (AMD EPYC).", "PBE0-D3(BJ) relaxations and vibrations, in the DFT code (22 atoms): 288 s on 16 vCPUs (AMD EPYC).", "single points in four functionals, with PBE0's charges and bond orders, in the DFT code, 4 runs (22 atoms): 116 to 161 s each on 16 vCPUs (AMD EPYC).", "survey of the ways to fall apart, with the learned potential OrbMol-v2 (22 atoms): 103 s on 4 vCPUs (Intel Xeon).", "PBE0 single points without and with spin–orbit coupling, in the DFT code, 8 runs (15 to 22 atoms): 20 to 220 s each on 8 vCPUs (AMD EPYC).", "CCSD(T) in a triple-zeta basis, and MP2 in a quadruple-zeta one, in the DFT code, 6 runs (18 to 22 atoms): 30 to 66 s each on one H200.", "PBE0-D3(BJ) relaxations and vibrations, in the DFT code, 5 runs (15 to 21 atoms): 101 to 1,549 s each on 8 vCPUs (AMD EPYC).", "single points in four functionals, with PBE0's charges and bond orders, in the DFT code, 5 runs (15 to 21 atoms): 98 to 242 s each on 8 vCPUs (AMD EPYC).", "single points in four functionals in plane waves, in the DFT code, 12 runs (1 to 21 atoms): 49 to 403 s each on 8 vCPUs (AMD EPYC).", "PBE0-D3(BJ) relaxations and vibrations, in the DFT code, 7 runs (1 to 15 atoms): 8 to 393 s each on 4 vCPUs (AMD EPYC).", "single points in four functionals, with PBE0's charges and bond orders, in the DFT code, 7 runs (1 to 15 atoms): 8 to 103 s each on 4 vCPUs (AMD EPYC).", "PBE0 single points without and with spin–orbit coupling, in the DFT code, 8 runs (1 to 19 atoms): 3 to 154 s each on 4 vCPUs (AMD EPYC).", "CCSD(T) in a triple-zeta basis, and MP2 in a quadruple-zeta one, in the DFT code, 4 runs (1 to 7 atoms): 4 to 9 s each on 4 vCPUs (AMD EPYC).", "CCSD(T) in a triple-zeta basis, and MP2 in a quadruple-zeta one, in the DFT code (3 atoms): 17 s on 8 vCPUs (AMD EPYC).", "CCSD(T) in a triple-zeta basis, and MP2 in a quadruple-zeta one, in the DFT code, in which at least one calculation stopped for want of memory (19 atoms): 86 s on 16 vCPUs (AMD EPYC).", "CCSD(T) in a triple-zeta basis, and MP2 in a quadruple-zeta one, in the DFT code, 2 runs (19 to 20 atoms): 459 to 698 s each on 32 vCPUs (AMD EPYC).", "search for a saddle point, with the learned potential OrbMol-v2, 5 runs (22 atoms): 251 to 396 s each on 4 vCPUs (AMD EPYC, Intel Xeon).", "CCSD(T) in a triple-zeta basis, and MP2 in a quadruple-zeta one, in the DFT code, 3 runs (7 to 15 atoms): 36 to 361 s each on 16 vCPUs (AMD EPYC).", "PBE0-D3(BJ) saddle search and vibrations, in the DFT code, 3 runs (22 atoms): 273 to 828 s each on 16 vCPUs (AMD EPYC)."]}